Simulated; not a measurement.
{"formula": "CaBi6V4O20", "space_group": "P-1", "property": "point defect", "of": {"defect": "Sn on Bi's site", "site": ["Bi", "2i", 0.1975, 0.7113, 0.6714]}, "method": {"name": "HSE06 supercell at one k-point, with the atoms held where r²SCAN left them after a search in PBEsol, and corrected for its size", "program": "VASP 6.6.1, with our DFT code for the band gap and the permittivities, and pydefect 0.10.1 for the correction"}, "notes": ["Only the nearest neighbours are listed, so longer bonds may be left out.", "In such a compound of Bi and V, HSE06's gap may be too wide as well as too narrow, and the levels' depths err with it.", "The remaining notes are on the crystal's structure and ground state.", "With spin–orbit coupling a gap in r²SCAN is usually too narrow, so it needn't be nearer the real one than the gap without."], "caution": "The crystal's structure or ground state is in some doubt; see the notes after the results.", "structure": {"cell": {"a": 7.069, "b": 7.882, "c": 9.441, "alpha": 106.35, "beta": 94.35, "gamma": 112.91}, "sites": [["Ca", "1a", 0, 0, 0], ["Bi", "2i", 0.1975, 0.7113, 0.6714], ["Bi", "2i", 0.3491, 0.1334, 0.5214], ["Bi", "2i", 0.4205, 0.7896, 0.0699], ["V", "2i", 0.0553, 0.2704, 0.7635], ["V", "2i", 0.3363, 0.3845, 0.2543], ["O", "2i", 0.0611, 0.8052, 0.4214], ["O", "2i", 0.0961, 0.2243, 0.2652], ["O", "2i", 0.1181, 0.8355, 0.1341], ["O", "2i", 0.1653, 0.5232, 0.8351], ["O", "2i", 0.2462, 0.1882, 0.7595], ["O", "2i", 0.3366, 0.9094, 0.8939], ["O", "2i", 0.3449, 0.2925, 0.0697], ["O", "2i", 0.3565, 0.6188, 0.3082], ["O", "2i", 0.4488, 0.9651, 0.6286], ["O", "2i", 0.4675, 0.6226, 0.6332]], "relaxed_in": "r²SCAN", "starting_structure": "a calculated one from the Materials Cloud three-dimensional crystals database, as copied in the data set Massive Atomic Diversity"}, "values": {"host_band_gap_eV": 3.98, "stable_charges": [1, -1], "transition_levels": [{"charges": "+1/-1", "above_valence_band_eV": 2.26, "below_conduction_band_eV": 1.72}]}, "ground_state": {"method": "r²SCAN", "program": "our DFT code", "energy_above_hull_meV_per_atom": 0, "magnetic_order": "none"}, "notes_on_the_results": {"notes": ["Charges from +1 to −1 were calculated, in a supercell of 93 atoms whose images lie 10.5 Å apart. There, at one mean-value k-point, away from Γ, VASP relaxed eleven defect structures with PBEsol, and then, with r²SCAN, the best at each charge that the defect held. A relaxation stops, often at its first step in the second functional, once it is predicted to gain under 4 meV more in the first or 8 meV in the second, and that gain is counted. One that runs out of steps may have up to 50 meV left. The size correction (after Kumagai and Oba) uses a static permittivity of 23 to 79 by axis. Of three sites it is on the one that is lowest at a charge of −1, by 0.23 and 0.43 eV in PBEsol. Its other charges were started only there, and on another site its levels may differ.", "VASP then ran HSE06 on three of the defect's structures and on the perfect cell, with the atoms held. Those are the states that were stable in r²SCAN or might become so, and the hybrid hasn't tested any other charge. The valence-band top is the perfect cell's highest level, moved by r²SCAN's step from its k-point to the true top, and the gap of 4.0 eV is HSE06's by our DFT code. These values leave out spin–orbit coupling, which narrows the ground state's gap by 0.16 eV.", "As the Fermi level rises through the gap, the defect's charge goes from +1 to −1. (+1/−1) lies 2.26 eV above the valence-band top and 1.72 eV below the conduction-band bottom. It takes more than one electron at once (negative U), and there the charge 0 lies 0.27 eV higher.", "Counting from the valence-band top, the study from r²SCAN's energies, in the same gap, has (+1/−1) at 2.21 eV.", "At a charge of −1, it has 5 O at 2.12 to 2.44 Å, where Bi had 5 O at 2.11 to 2.40 Å. At a charge of +1, it has 5 O at 1.98 to 2.07 Å, where Bi had 5 O at 2.11 to 2.40 Å, and lies 0.4 Å off the site.", "The remaining notes are on the crystal's structure and ground state.", "The ground state's band edges weren't searched for again with spin–orbit coupling, so its gap with that may be too wide.", "Without spin–orbit coupling, a wide gap in r²SCAN of an oxide of Bi is typically within about 10% of the measured edge of absorption."], "on_the_method": {"known_error": "Twenty donors' levels were 0.13 eV from measured ones on average, but the eight deeper than 0.1 eV were 0.3 off and the worst 1.2."}}, "run_times": {"this_property": ["Our DFT code, r²SCAN single point (31 atoms, 24 k-points): 11 s on 16 vCPUs (AMD EPYC).", "Our DFT code, HSE06 single point with band energies (31 atoms, 18 k-points, bands at 4 k-points): 3.7 min on 16 vCPUs (AMD EPYC).", "Our DFT code, r²SCAN single point with band energies (31 atoms, 48 k-points, bands at 4 k-points): 14 s on 16 vCPUs (AMD EPYC).", "Our DFT code, r²SCAN DFPT Γ-point phonons, permittivity and Born charges with their ground state (31 atoms, 24 k-points, further k-points of its own for the field's response): 2.0 min on 16 vCPUs (AMD EPYC).", "Our DFT code, r²SCAN DFPT Γ-point phonons with their ground state (31 atoms, 100 k-points): 6.3 min on 16 vCPUs (AMD EPYC).", "pydefect, finite-size charge corrections, 12 runs: 2 to 3 s each on 4 vCPUs, summing to 29 s.", "Its runs, timed or not, include those on the perfect crystal, and the semilocal search for the defect's structures."]}}